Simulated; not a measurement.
{"formula": "CoSi", "space_group": "P2_13", "property": "the elastic constants, and the bulk, shear and Young's moduli", "method": {"name": "small strains, starting from the crystal as relaxed in r²SCAN+D4", "program": "our DFT code", "run_in": "r²SCAN+D4", "as_run": ["Our DFT code strained the relaxed crystal, in r²SCAN+D4."], "in_general": "The cell is strained slightly along each independent direction, its atoms are relaxed, and the elastic constants are read from the stresses, in the ground state's own method and magnetic order. The moduli are Hill's means for a dense polycrystal at 0 K. They say how a perfect crystal gives at first, and nothing of when it yields or breaks. Our DFT code, VASP or ABINIT gives the forces and stresses, and our own scripts fit the constants to them. Outside our DFT code they also relax the atoms, and they correct VASP's stress for its cutoff."}, "notes": ["Our DFT code strained the relaxed crystal, in r²SCAN+D4."], "values": {"bulk_modulus_in_GPa": 254, "shear_modulus_in_GPa": 137, "Young's_modulus_in_GPa": 348}, "structure": {"cell": {"a": 4.37}, "sites": [["Co", "4a", 0.104, 0.104, 0.104], ["Si", "4a", 0.4063, 0.4063, 0.4063]], "relaxed_in": "r²SCAN+D4", "starting_structure": "a measured one from the Crystallography Open Database"}, "notes_on_the_results": {"notes": ["Elastic constants in GPa (atoms relaxed under strains of about 2%): C₁₁ = 432, C₁₂ = 164, C₄₄ = 139.", "A polycrystal, by Hill's mean: bulk modulus 254 GPa, shear modulus 137 GPa, Young's modulus 348 GPa, Poisson's ratio 0.27.", "A scan of these strained cells with the program dftd4 found no sharp step in D4."]}, "run_times": {"this_calculation": ["Our DFT code, r²SCAN+D4 relaxation in a fixed cell for the elastic constants, 3 runs (8 atoms, 16×16×16 k-mesh): from 20 s (3 steps) to 5.0 min (5 steps) on 16 vCPUs, summing to 7.7 min.", "dftd4, D4 dispersion coefficients under strain (8 atoms): 1 s on 4 vCPUs (AMD EPYC).", "Together these used 2.0 vCPU-hours."]}}